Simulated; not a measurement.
{"formula": "MgInAlF6", "space_group": "P312", "property": "Seebeck coefficient against doping and temperature", "of": {"carriers": "holes"}, "method": {"name": "Boltzmann equation at a constant relaxation time, on r²SCAN's bands with spin–orbit coupling", "program": "The DFT code and BoltzTraP2 26.3.1", "known_error": "In our only tests with gaps over 1 eV in r²SCAN, on three oxides and TiCoSb, whose gaps reach 2.2 eV, it fell short of all 14 measured coefficients, typically by a third."}, "notes": ["BoltzTraP2 interpolated the bands from 235 k-points that symmetry leaves distinct, and misses further points near the edges by about 1 meV.", "Each mass is that of one parabolic band with as many holes and the same conductivity or Seebeck coefficient.", "The values without an axis are for grains of all orientations side by side.", "While one sign of carrier conducts, the coefficient depends on how the relaxation time changes with energy, and not on its length. The second set of values has scattering in proportion to the density of states, which in doped crystals missed measurements by more, nearly always falling short, and sometimes had the wrong sign.", "Doping only moves the Fermi level in the static crystal's bands, which is crude at 10²¹ per cm³. Phonon drag and polarons are left out, and whether the crystal can be so doped or so heated isn't calculated.", "The remaining notes are on the crystal's structure and ground state.", "The gap of a halide in r²SCAN is typically 25 to 35% too narrow, by our tests."], "caution": "Some of these results are doubtful; see the notes after them.", "structure": {"cell": {"a": 5.108, "c": 6.015}, "sites": [["Mg", "1a", 0, 0, 0], ["In", "1d", "1/3", "2/3", 0.5], ["Al", "1e", "2/3", "1/3", 0], ["F", "6l", 0.3584, 0.0568, 0.8297]], "relaxed_in": "r²SCAN", "starting_structure": "a calculated one from the Alexandria database"}, "values": {"net_doping_per_cm3": [1e+18, 1e+19, 1e+20, 1e+21], "seebeck_coefficient_microvolt_per_K": {"300 K": [618, 421, 230, 86], "600 K": [723, 525, 329, 153], "900 K": [775, 577, 380, 190]}, "seebeck_coefficient_with_scattering_by_density_of_states_microvolt_per_K": {"300 K": [554, 357, 170, 25], "600 K": [650, 452, 256, 83], "900 K": [717, 519, 323, 144]}, "seebeck_coefficient_by_axis_microvolt_per_K": {"a": {"300 K": [620, 422, 232, 87], "600 K": [722, 524, 329, 151], "900 K": [773, 575, 378, 187]}, "c": {"300 K": [616, 418, 228, 85], "600 K": [723, 525, 330, 156], "900 K": [778, 580, 382, 193]}}, "conductivity_over_relaxation_time_1e18_per_ohm_m_s": {"300 K": [0.016, 0.16, 1.5, 12], "600 K": [0.012, 0.12, 1.2, 10], "900 K": [0.0093, 0.092, 0.91, 8.1]}, "conductivity_over_relaxation_time_by_axis_1e18_per_ohm_m_s": {"a": {"300 K": [0.013, 0.13, 1.3, 11], "600 K": [0.01, 0.1, 1.0, 8.6], "900 K": [0.0079, 0.079, 0.78, 6.9]}, "c": {"300 K": [0.021, 0.21, 2.0, 16], "600 K": [0.016, 0.16, 1.5, 13], "900 K": [0.012, 0.12, 1.2, 11]}}, "fermi_level_below_the_valence_band_top_eV": {"300 K": [-0.12, -0.06, 0.01, 0.11], "600 K": [-0.31, -0.19, -0.07, 0.08], "900 K": [-0.53, -0.35, -0.17, 0.03]}, "conductivity_mass_in_electron_masses": {"300 K": [1.8, 1.8, 1.8, 2.3], "600 K": [2.3, 2.3, 2.4, 2.8], "900 K": [3.0, 3.0, 3.1, 3.5]}, "seebeck_mass_in_electron_masses": {"300 K": [2.6, 2.6, 2.7, 3.0], "600 K": [3.0, 3.0, 3.0, 3.1], "900 K": [3.0, 3.0, 3.0, 2.9]}, "highest_power_factor_over_relaxation_time_1e10_W_per_m_K2_s": {"300 K": 10, "600 K": 24, "900 K": 29}, "doping_at_that_power_factor_per_cm3": {"300 K": 4e+20, "600 K": 9e+20, "900 K": 1e+21}, "seebeck_coefficient_at_that_power_factor_microvolt_per_K": {"300 K": 137, "600 K": 158, "900 K": 190}, "gap_of_these_bands_eV": 4.2}, "ground_state": {"method": "r²SCAN", "program": "dft", "energy_above_hull_meV_per_atom": 49, "magnetic_order": "none"}, "notes_on_the_results": {"notes": ["The bands have a gap of 4.20 eV, against a gap of 4.22 eV without spin–orbit coupling.", "Within 0.3 eV of their top, the valence bands have maxima at a point near k = (0.33, 0.33, 0.18) (2 valleys). Here k is in the reciprocal axes of the conventional cell. Valleys with a barrier of under 15 meV between them count as one.", "The highest power factor is sought among the dopings of 10¹⁷ to 10²¹ per cm³ that give the coefficient the carriers' own sign, and leave the Fermi level within 0.5 eV of the gap. At 900 K it is still rising at one of those limits."]}, "run_times": {"this_property": ["r²SCAN+SOC single point with band energies, 3 runs (9 atoms, 81 k-points): from 10 s (bands at 40 k-points) to 14 s (bands at 178 k-points) on 16 vCPUs, summing to 37 s.", "BoltzTraP2, band interpolation and Boltzmann transport (9 atoms, 6 bands, 235 irreducible k-points): 5 s on 4 vCPUs (AMD EPYC).", "BoltzTraP2, band interpolation and search for valleys (9 atoms, 6 bands, 235 irreducible k-points): 2 s on 4 vCPUs (AMD EPYC).", "Together these used 10 vCPU-minutes."]}}